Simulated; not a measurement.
{"formula": "V3O5F", "space_group": "Pmn2_1", "property": "a calculation that gave no result", "of": {"calculation": "a fit to the energies of spin orders", "settings": {"transition": "Curie"}}, "method": {"name": "a fit to the energies of spin orders, for the crystal as relaxed in r²SCAN+U (U = 1 eV on V)", "program": "The DFT code for the ground state"}, "notes": ["The remaining notes are on the crystal's structure and ground state.", "In our tests on oxides, the gap in r²SCAN with a U missed measured ones by 0.5 eV on average, and was about as often too wide as too narrow.", "r²SCAN+U can choose the wrong magnetic order, or give one to a crystal that really has none."], "structure": {"cell": {"a": 2.986, "b": 4.541, "c": 13.613}, "sites": [["V", "2a", 0, 0.2031, 0], ["V", "2a", 0, 0.2118, 0.3139], ["V", "2a", 0, 0.2915, 0.6569], ["O", "2a", 0, 0.5162, 0.2242], ["O", "2a", 0, 0.5741, 0.5506], ["O", "2a", 0, 0.9275, 0.0883], ["O", "2a", 0, 0.9543, 0.4208], ["O", "2a", 0, 0.9727, 0.7559], ["F", "2a", 0, 0.5593, 0.8863]], "relaxed_in": "r²SCAN+U (U = 1 eV on V)", "starting_structure": "a calculated one from the Materials Project"}, "ground_state": {"method": "r²SCAN+U", "program": "dft", "energy_above_hull_meV_per_atom": 0, "magnetic_order": "ferromagnetic"}, "notes_on_the_results": {"notes": ["The calculation in r²SCAN+U (U = 1 eV on V) gave no ordering temperature. The couplings were to be fitted to the energies of collinear orders. 14 runs were made, in cells of up to 36 atoms, of which 5 are left out, for moments that changed their sizes or directions. The k-meshes have 60 to 120 points. That leaves too few to fix the couplings, so there are no values. Spins that turn over or change size with their order don't follow a Heisenberg model."]}, "run_times": {"this_calculation": ["r²SCAN+U single point, 10 runs (spin-polarised): from 22 s (18 atoms, 120 k-points) to 78 s (36 atoms, 60 k-points) on 16 vCPUs (AMD EPYC), summing to 6.4 min.", "r²SCAN+U single point, 4 runs (18 atoms, 120 k-points, spin-polarised): 35 to 64 s each on 4 vCPUs (AMD EPYC), summing to 3.5 min.", "Together these used 1.9 vCPU-hours."]}}